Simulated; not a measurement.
{"formula": "CaPt3B", "space_group": "P-6m2", "property": "plasma frequency and Fermi velocity", "method": {"name": "r²SCAN", "program": "The DFT code and BoltzTraP2 26.3.1", "known_error": "In our tests on 28 metals, its plasma frequencies missed the measured ones by 13% in the median and were mostly too high, most of all in the magnets Fe and FeSn, at 1.7 and 2.6 times the measured."}, "notes": ["BoltzTraP2 interpolated the bands from 228 irreducible k-points. The sums over the Fermi surface are at 300 K, without spin–orbit coupling. The plasma frequency is Drude's, unscreened. All electrons are taken to have one mean free path λ, which isn't calculated. Correlations that make electrons heavier are left out."], "structure": {"cell": {"a": 5.455, "c": 3.002}, "sites": [["Ca", "1a", 0, 0, 0], ["Pt", "3k", 0.5028, 0.4972, 0.5], ["B", "1c", "1/3", "2/3", 0]], "relaxed_in": "r²SCAN", "starting_structure": "a calculated one from the Open Quantum Materials Database"}, "values": {"plasma_frequency_eV": 3.98, "rms_fermi_velocity_1e5_m_per_s": 8.2, "resistivity_times_mean_free_path_1e-16_ohm_m2": 26.5, "lowest_plasma_frequency_eV": 3.93, "highest_plasma_frequency_eV": 4.0, "resistivity_times_mean_free_path_along_best_axis_1e-16_ohm_m2": 25.8, "resistivity_times_mean_free_path_along_worst_axis_1e-16_ohm_m2": 26.8}, "ground_state": {"method": "r²SCAN", "program": "dft", "energy_above_hull_meV_per_atom": 19, "magnetic_order": "none"}, "notes_on_the_results": {"notes": ["The plasma frequency is 4.00 eV in the ab plane and 3.93 along c, with a root mean square of 3.98. On their own k-mesh, these sums have 0.14 states per eV and atom at the Fermi level.", "The resistivity times λ is 26.8 × 10⁻¹⁶ Ω m² in the ab plane and 25.8 along c, with a harmonic mean of 26.5."]}, "run_times": {"this_property": ["r²SCAN single point with band energies, 3 runs (5 atoms, 637 k-points): from 13 s (bands at 96 k-points) to 26 s (bands at 320 k-points) on 4 vCPUs, summing to 52 s.", "BoltzTraP2, band interpolation and Boltzmann transport, 2 runs (5 atoms, 3 bands): 6 s (96 irreducible k-points) and 6 s (228 irreducible k-points) on 4 vCPUs (AMD EPYC).", "Together these used 4.3 vCPU-minutes."]}}